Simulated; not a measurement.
{"material": "A free film of α (corundum, R-3c) Al2O3 with (01-12) faces, 8 layers of cations thick, at its crystal's own lattice, with 2 × (HF taken up) on each face of the cell", "series": ["A free film of α (corundum, R-3c) Al2O3 with (01-12) faces, 8 layers of cations thick, at its crystal's own lattice, with both faces ended alike. What changes is the ending.", "A free film of α (corundum, R-3c) Al2O3 with (01-12) faces, 8 layers of cations thick, at its crystal's own lattice, with n × (HF taken up) on each face of the cell. What changes is the number n."], "method": "Plane-wave PAW DFT in VASP 6.6.1, with static nuclei and a 600 eV cutoff, on a neutral periodic film of Al16O24F4H4 with 14 Å of vacuum and a dipole correction. It was cut from the crystal's r²SCAN+rVV10 structure (indexed on a cell of 4.750, 4.750 and 12.963 Å at 90.0°, 90.0° and 120.0°), with a face of 4.750 × 5.118 Å at 90.0°. Energies are on a 3×3 k-mesh. Levels are on a 4×4 one with Γ, which can miss a band's edge, and so are HSE06's energies, as differences from r²SCAN+rVV10's. One-shot HSE06 is HSE06's energy and levels on r²SCAN+rVV10's orbitals, without self-consistency. There is no vibrational energy, substrate or electrode. The learned potential PET-MAD, with an electrostatic term of ours, relaxed 660 arrangements of a face on 2 cuts of the crystal, with the inside held, and then 53 whole films. With its steps, r²SCAN+rVV10 relaxed 3 structures, and this is the lowest that keeps the phase. The others ended +0.08 and +0.13 eV from it. No larger cell was searched, and no other phase unless the film fell into it. Every atom was free, with no symmetry. The other functionals' values are single points on that structure and on its crystal's. By our own marks, a film keeps its phase if at most a twentieth of its middle layers' bonds break, as few are new, and as vectors they lie within 0.35 Å of the crystal's on average. A bond that moves by over 1.2 Å counts as broken.", "known_errors": ["We have no measured energy for this sort of ending.", "The crystals' ionisation energies in HSE06, one-shot or self-consistent, against 9 from photoemission on oxides and GaN: 7% off on average (our mark is 10%), and 3 are too large in size; the changes between them are 71% off (mark 50%), and 24 of 27 go the right way. This missed our marks.", "A search with twice the effort, from another seed, found a lower form, by over 0.02 J/m², in 3 of 34 films with an ending or moved ions that keep their phase. The largest gain was 0.09 J/m², or 8% of their mean surface energy.", "The records give the forms so found, but a film with no such start may have missed as much.", "With hydrogen on the faces, the levels depend on which of several nearly tied arrangements is lowest. In 33 of our first 94 watered films with several forms, those within 0.1 eV of each other differed by over 0.5 eV in the vacuum's step, and by up to 1.9 eV, or 30% of an ionisation energy.", "In PBEsol, Quantum ESPRESSO's energies for each area differ from VASP's by 1.1% on average, in 82 of our bare films.", "On average over the 27 of our bare Al2O3 films that had both, one-shot HSE06 differs from self-consistent HSE06 by 0.2% in the energy for each area, +0.06 eV (+0.8%) in the ionisation energy and -0.01 eV (-0.2%) in the gap."], "thickness_at_the_crystal's_density_nm": 1.39, "r²SCAN+rVV10_phase": "Of the 64 bonds that its middle has as cut, it has broken 0, and it has made 0 new. As vectors they lie 0.02 Å from the crystal's. The coordination there is 5.8. So it keeps its phase.", "energies": {"about": "The film's energy over that of its crystal and the gases, for the area of its two faces, so it's their mean. The cell takes up 4 HF, as free molecules at 0 K.", "surface_energy_J_per_m2": {"r²SCAN+rVV10": -0.777, "r²SCAN": -0.862, "PBEsol": -0.781, "LDA": -1.027, "one-shot HSE06": -0.72}, "the_compound's_usual_phase": "α (corundum, R-3c)", "the_film's_energy_over_that_phase's_crystal_and_the_gases_meV_per_cation": {"r²SCAN+rVV10": -147.4, "r²SCAN": -163.4, "PBEsol": -148.1, "LDA": -194.7, "one-shot HSE06": -136.6}, "coverage": "8.23 × (HF taken up) per nm²", "energy_of_the_change_from_the_bare_film_eV": {"for": "each (HF taken up)", "r²SCAN+rVV10": -2.249, "r²SCAN": -2.136, "PBEsol": -1.984, "LDA": -2.322, "one-shot HSE06": -1.913, "methods_agree_on_the_sign": "yes"}}, "r²SCAN+rVV10_stress": {"about": "The film's stress beyond its crystal's, as the mean of its two faces. It's positive where a face would shrink, and x is along the cell's first axis.", "surface_stress_N_per_m": {"xx": 0.68, "yy": -0.37, "xy": 0.0}}, "levels_eV": {"the_top's_vacuum_over_the_bottom's": {"r²SCAN+rVV10": 0.0, "r²SCAN": 0.0, "PBEsol": 0.0, "LDA": 0.0}, "about_the_edges": "Against the vacuum beside each face. The film's own edges are its last filled and first empty levels, wherever in the film they lie. The crystal's edges are those of the bulk, placed by the mean potential at the middle layers' cations, so they leave out surface states and confinement.", "the_film's_own_edges": {"r²SCAN+rVV10": {"top": {"ionisation_energy": 9.74, "electron_affinity": 2.59}, "bottom": {"ionisation_energy": 9.75, "electron_affinity": 2.59}, "gap": 7.16}, "one-shot HSE06": {"top": {"ionisation_energy": 10.71, "electron_affinity": 2.44}, "bottom": {"ionisation_energy": 10.71, "electron_affinity": 2.44}, "gap": 8.27}}, "the_crystal's_edges": {"r²SCAN+rVV10": {"top": {"ionisation_energy": 9.85, "electron_affinity": 2.66}, "bottom": {"ionisation_energy": 9.85, "electron_affinity": 2.66}, "gap": 7.19}, "one-shot HSE06": {"top": {"ionisation_energy": 10.66, "electron_affinity": 2.52}, "bottom": {"ionisation_energy": 10.66, "electron_affinity": 2.53}, "gap": 8.14}}, "change_in_the_crystal's_ionisation_energy_from_the_bare_film_as_the_faces'_mean": {"r²SCAN+rVV10": 2.56, "one-shot HSE06": 2.56, "methods_agree_on_the_sign": "yes"}}, "r²SCAN+rVV10_structure": {"about": "Coordinations are Hoppe's effective ones, with their weighted bond lengths. An anion's charge is Bader's, with its hydrogens'. A face's anions are those down to 1.2 Å under its outer layer of cations.", "space_group_within_0.05_A": "P2_1/c", "its_cut_leaves_two_like_faces": true, "the_crystal": {"coordination": 5.8, "bond_A": 1.899, "bader_charge_e": 2.52, "anions": ["6 O on 4 cations at 1.91 Å, -1.68 e"]}, "layers_of_cations_from_the_top": {"coordination": [5.2, 5.8, 5.8, 5.8, 5.8, 5.8, 5.8, 5.2], "bond_A": [1.856, 1.896, 1.901, 1.898, 1.898, 1.901, 1.896, 1.856], "bader_charge_e": [2.53, 2.52, 2.52, 2.52, 2.52, 2.52, 2.52, 2.53]}, "spacings_between_them_A": [1.507, 2.029, 1.425, 2.055, 1.424, 2.029, 1.508], "their_changes_from_the_crystal's_percent": [6.5, -1.4, 0.7, -0.1, 0.7, -1.4, 6.5], "each_face's_anions_and_any_foreign_ones_inside": {"top": ["2 F on 1 cation at 1.68 Å, -0.85 e", "2 O on 4 cations at 1.91 Å, -1.68 e", "2 OH on 3 cations at 1.95 Å, -0.85 e"], "bottom": ["2 F on 1 cation at 1.68 Å, -0.85 e", "2 O on 4 cations at 1.91 Å, -1.68 e", "2 OH on 3 cations at 1.95 Å, -0.85 e"]}, "cell_A": [[4.75, 0.0, 0.0], [0.0, 5.118, 0.0], [0.0, 0.0, 29.0]], "fractional_positions": {"F": "0.8401 0.7362 0.7593; 0.6537 0.2362 0.7592; 0.1534 0.4294 0.2408; 0.3399 0.9294 0.2407", "H": "0.4524 0.6811 0.7428; 0.0409 0.1812 0.7428; 0.5409 0.4845 0.2572; 0.9522 0.9846 0.2572", "O": "0.1515 0.1108 0.7169; 0.3420 0.6108 0.7169; 0.6889 0.9786 0.6792; 0.8046 0.4786 0.6792; 0.3429 0.3507 0.6437; 0.1505 0.8507 0.6437; 0.8428 0.1801 0.5963; 0.6506 0.6801 0.5963; 0.3031 0.0481 0.5601; 0.1904 0.5481 0.5601; 0.8441 0.9161 0.5231; 0.6494 0.4161 0.5231; 0.1493 0.2497 0.4769; 0.3441 0.7497 0.4769; 0.6903 0.1177 0.4399; 0.8031 0.6177 0.4399; 0.3428 0.4857 0.4037; 0.1505 0.9857 0.4037; 0.6504 0.8150 0.3563; 0.8429 0.3150 0.3563; 0.1888 0.6871 0.3208; 0.3045 0.1871 0.3208; 0.6514 0.5549 0.2831; 0.8418 0.0549 0.2831", "Al": "0.9845 0.7637 0.7065; 0.5088 0.2637 0.7065; 0.9958 0.1978 0.6545; 0.4977 0.6979 0.6545; 0.9979 0.8305 0.5846; 0.4955 0.3305 0.5846; 0.9960 0.2661 0.5354; 0.4975 0.7661 0.5354; 0.4959 0.3998 0.4646; 0.9974 0.8998 0.4646; 0.4978 0.8353 0.4154; 0.9955 0.3353 0.4154; 0.4957 0.4679 0.3455; 0.9975 0.9678 0.3455; 0.0088 0.4019 0.2935; 0.4844 0.9020 0.2935"}}, "run_times": ["a crystal's r²SCAN+rVV10 relaxation in VASP, with steps from PET-MAD (10 atoms): 409 s on 8 vCPUs (AMD EPYC).", "a search of the faces with the learned potential PET-MAD, 7 runs (40 to 48 atoms): 87 to 265 s each on 16 vCPUs (AMD EPYC, Intel Xeon).", "a film's r²SCAN+rVV10 relaxation in VASP, with steps from PET-MAD, 4 runs (40 to 48 atoms): 369 to 487 s each on 16 vCPUs (AMD EPYC, Intel Xeon).", "relaxations with the learned potential PET-MAD, 4 runs (40 to 48 atoms): 17 to 24 s each on 8 vCPUs (AMD EPYC, Intel Xeon).", "a film's single points in VASP, in r²SCAN+rVV10, r²SCAN, PBEsol and the LDA, with Bader's charges by critic2, 2 runs (40 to 48 atoms): 396 to 462 s each on 16 vCPUs (AMD EPYC, Intel Xeon).", "a film's one-shot HSE06 single point in VASP, after one in r²SCAN+rVV10, 2 runs (40 to 48 atoms): 819 to 939 s each on 16 vCPUs (AMD EPYC).", "a crystal's single points in VASP, in r²SCAN+rVV10, r²SCAN, PBEsol and the LDA, with Bader's charges by critic2, 2 runs (10 atoms): 185 to 245 s each on 8 vCPUs (AMD EPYC, Intel Xeon).", "a crystal's one-shot HSE06 single point in VASP, after one in r²SCAN+rVV10 (10 atoms): 186 s on 16 vCPUs (AMD EPYC).", "a crystal's one-shot HSE06 single point in VASP, after one in r²SCAN+rVV10 (10 atoms): 212 s on 8 vCPUs (AMD EPYC).", "a molecule's r²SCAN+rVV10 relaxation in VASP, and its single points in the other functionals (2 atoms): 496 s on 16 vCPUs (AMD EPYC)."]}